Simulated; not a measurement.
{"formula": "SrGa2S4", "space_group": "Fddd", "property": "relaxed structure and ground state", "method": {"name": "r²SCAN0", "program": "dft", "in_general": "The crystal is relaxed with density functional theory in a plane-wave PAW code, using r²SCAN0, a hybrid of r²SCAN with a quarter of exact exchange, with spin. DFT starts from a learned potential's guess (PET-MAD or PET-OMat) where that lies near the starting structure, and from the starting structure too where the guess goes far. A few collinear magnetic orders are tried wherever a moment survives, and the relaxation keeps the starting symmetry unless such an order lowers it. All this is at 0 K, for perfectly ordered crystals, without zero-point energy, spin–orbit coupling, a Hubbard U or long-range dispersion forces. Here r²SCAN relaxes each crystal first and searches its magnetic orders. r²SCAN0 then relaxes it again on a coarser k-mesh, and its energy is corrected to the usual mesh by the change that r²SCAN shows between the two. In HSE06, where we tested it, that leaves an error of about 2 meV per atom in an insulator, and up to 20 in a metal. Where both functionals give a crystal no moments and a gap of over 0.15 eV, and r²SCAN shows that the coarser mesh displaces its structure, that is corrected in the same way."}, "values": {"volume_Å3_per_atom": 23.52, "density_g_per_cm3": 3.58, "formation_energy_eV_per_atom": -1.456, "band_gap_eV": 4.92, "least_direct_gap_eV": 4.94, "magnetic_order": "none"}, "structure": {"origin_choice": 2, "cell": {"a": 12.208, "b": 20.548, "c": 21.004}, "sites": [["Sr", "8a", 0.125, 0.125, 0.125], ["Sr", "8b", 0.125, 0.125, 0.625], ["Sr", "16g", 0.125, 0.125, 0.3733], ["Ga", "32h", 0.0858, 0.3036, 0.2498], ["Ga", "32h", 0.1234, 0.2627, 0.7505], ["S", "32h", 0.0011, 0, 0.9186], ["S", "32h", 0.0012, 0.2503, 0.6689], ["S", "32h", 0.0069, 0.3452, 0.499], ["S", "32h", 0.0148, 0.0768, 0.751]], "relaxed_in": "r²SCAN0", "starting_structure": "a calculated one from the Materials Project", "before_relaxation": {"space_group": "Fddd", "origin_choice": 2, "cell": {"a": 12.242, "b": 20.575, "c": 20.993}, "sites": [["Sr", "8a", 0.125, 0.125, 0.125], ["Sr", "8b", 0.125, 0.125, 0.625], ["Sr", "16g", 0.125, 0.125, 0.3733], ["Ga", "32h", 0.0857, 0.3034, 0.2499], ["Ga", "32h", 0.1235, 0.2628, 0.7504], ["S", "32h", 0.001, 0, 0.9179], ["S", "32h", 0.0011, 0.2503, 0.6683], ["S", "32h", 0.0061, 0.3452, 0.499], ["S", "32h", 0.0149, 0.0772, 0.751]]}}, "notes_on_the_results": {"notes": ["Relaxed SrGa₂S₄: space group Fddd, 56 atoms in the primitive cell, 23.52 Å³ per atom, 3.58 g/cm³", "Neighbours: Sr1, Sr2 and Sr3 have 8 S at 3.11 to 3.14 Å. Ga1 and Ga2 have 4 S at 2.24 to 2.29 Å [GaS₄, with angles of 96 to 123°]. S1 and S2 have 2 Ga at 2.28 to 2.29 Å (83 to 84° apart) and 2 Sr at 3.11 to 3.14 Å. S3 and S4 have 2 Ga at 2.24 to 2.29 Å (114° apart) and 2 Sr at 3.12 to 3.13 Å. The shortest Ga–Ga distance is 3.04 Å and Sr–Ga 3.87 Å.", "Formation energy: −1.456 eV per atom, from fcc Sr (space group Fm-3m, ferromagnetic in the lowest state that our search found in r²SCAN0, unlike the real metal), α-Ga (space group Cmce) and orthorhombic S₈ (space group Fddd).", "Magnetism: no moments.", "r²SCAN had relaxed the crystal to 23.71 Å³ per atom.", "Band gap (r²SCAN0): 4.92 eV, indirect, from a point near k = (0, 0.77, 0) to a point near k = (0, 0.33, 0). At their nearest, the two edges' k-points lie 0.14 Å⁻¹ apart. The least direct gap is 4.94 eV, at a point near k = (0, 0.33, 0). On this structure r²SCAN's gap is 3.29 eV, from a point near k = (0, 0.78, 0) to Γ, and its least direct gap is 3.31 eV. Here k is in the reciprocal axes of the conventional cell."]}, "run_times": {"this_calculation": ["The learned potential PET-MAD, first guess at the structure, which DFT may not use (56 atoms): 9 s on 4 vCPUs (AMD EPYC).", "r²SCAN single point, 3 runs (56 atoms): from 24 s (2×2×2 k-mesh, spin-polarised) to 54 s (32 k-points) on 16 vCPUs (Intel Xeon), summing to 2.1 min.", "r²SCAN single point (56 atoms, 4 k-points): 24 s on 4 vCPUs (AMD EPYC).", "r²SCAN relaxation (56 atoms, 2×2×2 k-mesh, 4 steps): 13 s on 16 vCPUs (AMD EPYC).", "r²SCAN0 relaxation (56 atoms, 4 k-points, 4 steps): 1.7 min on 32 vCPUs (Intel Xeon).", "r²SCAN single point with band energies, 3 runs (56 atoms, 2×2×2 k-mesh): from 35 s (bands at 21 k-points) to 66 s (bands at 15 k-points) on 16 vCPUs (Intel Xeon), summing to 2.7 min.", "r²SCAN0 single point with band energies (56 atoms, 4 k-points, bands at 2 k-points): 78 s on 32 vCPUs (Intel Xeon).", "Together these used 3.0 vCPU-hours."]}}